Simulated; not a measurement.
{"formula": "MnCuAs", "space_group": "Pnma", "property": "orbital make-up of the electronic states", "method": {"name": "r²SCAN, with Löwdin's projections of the states", "program": "our DFT code", "known_error": "In our tests on 61 crystals, our DFT code and VASP agreed within 0.05 eV on a centre and 1 point on a share nine times in ten, but another choice of orbitals often changes a share by 10 to 60% of itself, and typically moves a centre by 0.1 eV, or by 0.3 for an early metal's d and 0.7 for a metal's p."}, "notes": ["Our DFT code projects the states on free atoms' orbitals, made orthogonal by Löwdin's method, and our own script averages over energy, so counts and shares are approximate.", "A shell's centre is the mean energy of the middle 80% of its filled states, over all its element's atoms, and its marks are the means around their 10% and 90% points. Its count includes its share of the bonds, so a formally empty shell has one too.", "Energies are from the valence-band top, and states are counted down to −12 eV, or −17 for As 4s and As 4p. A shell may have gaps between its marks, so its centre is a mean and needn't be a level. Weight in a distant band can pull a mark far out, and the centre too.", "The shares of the highest filled and the lowest empty state are means over any states that are degenerate with them. Those within 0.3 eV can differ, since a flatter band nearby can outweigh that state.", "The rest of the states lies in shells that aren't named, such as most elements' outer s, or in no orbital, as between the atoms. Most metals' empty p shells aren't projected on, so their neighbours' counts and shares take in part of that weight.", "The remaining notes are on the crystal's structure and ground state.", "r²SCAN can choose the wrong magnetic order, or give one to a crystal that really has none."], "caution": "The crystal's structure or ground state is in some doubt; see the notes after the results.", "values": {"filled_shells": {"Mn 3d": {"electrons_per_atom": 5.5, "centre_eV": -3.74, "lower_mark_eV": -5.3, "upper_mark_eV": -1.8}, "Cu 3d": {"electrons_per_atom": 9.7, "centre_eV": -3.78, "lower_mark_eV": -5.2, "upper_mark_eV": -2.5}, "As 4s": {"electrons_per_atom": 1.7, "centre_eV": -12.3, "lower_mark_eV": -13.3, "upper_mark_eV": -6.5}, "As 4p": {"electrons_per_atom": 4.4, "centre_eV": -4.48, "lower_mark_eV": -7.0, "upper_mark_eV": -1.3}}, "shares_within_0.3_eV_of_the_valence_band_top_percent": {"As 4p": 47, "Mn 3d": 29, "Cu 3d": 16, "As 4s": 2, "the rest": 7}, "shares_within_0.3_eV_of_the_conduction_band_bottom_percent": {"Mn 3d": 49, "Cu 3d": 7, "As 4p": 6, "As 4s": 3, "the rest": 36}, "shares_of_the_highest_filled_state_percent": {"As 4p": 43, "Mn 3d": 30, "Cu 3d": 15, "As 4s": 4, "the rest": 8}, "shares_of_the_lowest_empty_state_percent": {"Mn 3d": 56, "Cu 3d": 4, "As 4s": 4, "As 4p": 3, "the rest": 33}}, "structure": {"cell": {"a": 6.554, "b": 3.845, "c": 7.22}, "sites": [["Mn", "4c", 0.0388, 0.25, 0.1768], ["Cu", "4c", 0.1182, 0.25, 0.5567], ["As", "4c", 0.2425, 0.25, 0.875]], "relaxed_in": "r²SCAN", "starting_structure": "a calculated one from the Materials Project"}, "ground_state": {"method": "r²SCAN", "program": "our DFT code", "energy_above_hull_meV_per_atom": 49, "magnetic_order": "antiferromagnetic"}, "notes_on_the_results": {"notes": ["The remaining notes are on the crystal's structure and ground state.", "Calculated moments can open a gap as narrow as this crystal's in one that is really a metal, as r²SCAN's do in TaSe₂, though a real gap may also be wider."]}, "run_times": {"this_property": ["Our DFT code, r²SCAN single point with density of states (12 atoms, 160 k-points, 1,080-point k-mesh for the density of states, spin-polarised): 97 s on 16 vCPUs (AMD EPYC)."]}}